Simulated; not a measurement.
{"case": "Se in place of Ge or Si at the interface of Si₀.₅Ge₀.₅ on Ge(001)", "method": "The results below are calculated by density functional theory, and not measured. Each follows the name of its functional. The learned potential PET-MAD relaxed 227 starting structures. From its lowest and displacements of the best, r²SCAN in our DFT code (PAW, 500 eV, Gaussian smearing of 0.1 eV) relaxed 28 to 0.02 eV/Å on a shifted 3×3 k-mesh, and gave the listed sites' values on 7×7. The cell keeps the clean superlattice's size. HSE06, also in our DFT code, ran on the whole cell at r²SCAN's structures. Its value is its difference from r²SCAN on 3×3, added to r²SCAN's. Taking that on 2×2 instead moves the energies and shifts that are given by up to 0.01 eV. Band edges are the bulk crystal's in the same functional, placed in the cell by the potential at its atoms. For the lower density, only each region's lowest site, and any undistorted rival of a distorted one, were relaxed again by r²SCAN in a wider cell, with spin where they had it and values on 4×4. The meshes leave a change of under about 0.03 eV between the densities unresolved. A site has spin only where a moment is given. Nothing has spin–orbit coupling.", "check_against_measurements": "Eight partition energies, of B, P and As between Si or Ge and SiGe and of Be and Zn at junctions on GaAs and InP, were compared with values worked out from measured concentrations, after scaling to the measured alloy where that differed. r²SCAN had the preferred side right in all eight and missed them by 0.05 eV (root mean square), and HSE06 by 0.07 eV, against 0.12 eV for guessing no preference. Arsenic was tested only against Ge, and the values on Si are means over two ordered alloys, of which that with 25% Ge gave P no preference. No measurement tested the segregation energies to the interface itself, the shifts, the offsets, any interstitial, any other dopant or host, or any other sort of junction.", "numerical_checks": "In 13 cases at such junctions, r²SCAN single points in VASP came within 0.02 eV of our DFT code's for one segregation energy each and any shift, and a finer k-mesh moved those by up to 0.02 eV. A longer search found no lower site for that energy. In eight more, with Li, Na, Cu, Br, Tl, Pb, Sc and Cd, r²SCAN in VASP came within 0.03 eV.", "limits": "This is one ordered interface at 0 K, with one dopant atom in each cell. It has no steps, dislocations, vacancies, clusters or second phases, which can dominate a real sample, and nothing tests whether so much of the dopant would dissolve.", "interface": "Calculated figures here are r²SCAN's, unless another method is named. The cell is a coherent (001) superlattice of 28 Å of Ge and 27 Å of Si₀.₅Ge₀.₅, in the diamond structure, at r²SCAN's lattice constant of Ge (a = 5.676 Å). The Si₀.₅Ge₀.₅ is stretched by 2.3% in the plane. The Si₀.₅Ge₀.₅ is an ordered stand-in for the random alloy, in which every atom has two Ge and two Si neighbours. In r²SCAN the clean cell has a gap of only 0.28 eV on a k-mesh through Γ, so a small shift of the bands can move charge between the layers. The atoms and the period were relaxed in r²SCAN from the ideal lattice's sites. No intermixed or stepped interface was tried, and there are no dislocations.", "definitions": "The segregation energy is that of the cell with Se on the lowest site found at the interface, less that with it on the lowest found in one side's interior, both in place of Ge or Si. It is negative where the dopant prefers the interface, which reaches from about 3.7 Å under the boundary to 2.7 Å over it. The boundary is the height at which Ge, below, meets Si₀.₅Ge₀.₅. The energies in sites count from that lowest site at the interface. Every cell is neutral and has one dopant, so in an interior too the dopants form a sheet. Its carriers can pass to the other side, 1 to 2 nm away, so that reference isn't a bulk crystal's at a set Fermi level. The shift is the rise that the dopant gives to the bands of Si₀.₅Ge₀.₅ against those of Ge, from the electrostatic potential at each side's deep atoms, followed along its slope to the boundary. Only one of the cell's two interfaces is doped. An offset is the edge of Si₀.₅Ge₀.₅ less that of Ge. Se was also tried as an interstitial, with DFT only where the potential put that near the lowest. Sites that replace different atoms are compared at the chemical potentials that the crystals Ge and SiGe set.", "warnings": ["The alloy is one ordered arrangement. In r²SCAN two such alloys on Si departed from a steady trend with Ge by about 0.1 eV in the conduction offset and 0.06 eV in donors' energies, so smaller values needn't have a random alloy's sign.", "Some of these results are doubtful; see the notes after them."], "dopant_density_in_1e14_per_cm2": 1.55, "segregation_energy_eV": {"from the interior of Ge": {"r2SCAN": -0.19, "HSE06": -0.18}, "from the interior of Si₀.₅Ge₀.₅": {"r2SCAN": 0.04, "HSE06": 0.04}}, "band_offset_shift_eV": {"r2SCAN": null, "HSE06": null}, "lowest_site_at_the_interface": {"relaxed_in": "r2SCAN", "place": "the first atomic layer of Si₀.₅Ge₀.₅", "sort": "in place of Ge", "height_over_the_boundary_A": 0.7, "neighbours": "1 Si at 2.49 Å and 3 Ge at 2.64 to 2.67 Å", "replaces_atom": 81}, "partition_energy_eV": {"inside Si₀.₅Ge₀.₅ less inside Ge": {"r2SCAN": -0.23, "HSE06": -0.22}}, "band_offsets_eV": {"r2SCAN": {"clean": {"valence": -0.09, "conduction": -0.13}}, "HSE06": {"clean": {"valence": -0.11, "conduction": -0.23}}}, "at_a_lower_density_in_r2SCAN": {"dopant_density_in_1e14_per_cm2": 0.78, "segregation_energy_eV": {"from the interior of Ge": -0.13, "from the interior of Si₀.₅Ge₀.₅": 0.07}, "band_offset_shift_eV": null, "neighbours_at_the_interface": "1 Si at 2.52 Å and 3 Ge at 2.63 to 2.67 Å"}, "sites": [{"relaxed_in": "r2SCAN", "place": "the interior of Ge", "sort": "in place of Ge", "height_over_the_boundary_A": -14.9, "neighbours": "4 Ge at 2.63 Å", "replaces_atom": 37, "counts_as_the_interface": false, "energy_eV": {"r2SCAN": 0.19, "HSE06": 0.18}}, {"relaxed_in": "r2SCAN", "place": "the sixth atomic layer of Ge", "sort": "in place of Ge", "height_over_the_boundary_A": -7.8, "neighbours": "4 Ge at 2.63 Å", "replaces_atom": 57, "counts_as_the_interface": false, "energy_eV": {"r2SCAN": 0.19}}, {"relaxed_in": "r2SCAN", "place": "the third atomic layer of Ge", "sort": "in place of Ge", "height_over_the_boundary_A": -3.5, "neighbours": "4 Ge at 2.62 to 2.64 Å", "replaces_atom": 69, "counts_as_the_interface": true, "energy_eV": {"r2SCAN": 0.18}, "band_offset_shift_eV": {"r2SCAN": null}}, {"relaxed_in": "r2SCAN", "place": "the second atomic layer of Ge", "sort": "in place of Ge", "height_over_the_boundary_A": -2.1, "neighbours": "4 Ge at 2.62 to 2.64 Å", "replaces_atom": 73, "counts_as_the_interface": true, "energy_eV": {"r2SCAN": 0.15}, "band_offset_shift_eV": {"r2SCAN": null}}, {"relaxed_in": "r2SCAN", "place": "the first atomic layer of Ge", "sort": "in place of Ge", "height_over_the_boundary_A": -0.7, "neighbours": "1 Si at 2.49 Å and 3 Ge at 2.65 to 2.67 Å", "replaces_atom": 79, "counts_as_the_interface": true, "energy_eV": {"r2SCAN": 0.15}, "band_offset_shift_eV": {"r2SCAN": null}}, {"relaxed_in": "r2SCAN", "place": "the first atomic layer of Si₀.₅Ge₀.₅", "sort": "in place of Ge", "height_over_the_boundary_A": 0.7, "neighbours": "1 Si at 2.49 Å and 3 Ge at 2.64 to 2.67 Å", "replaces_atom": 81, "counts_as_the_interface": true, "energy_eV": {"r2SCAN": 0.0, "HSE06": 0.0}, "band_offset_shift_eV": {"r2SCAN": null, "HSE06": null}}, {"relaxed_in": "r2SCAN", "place": "the first atomic layer of Si₀.₅Ge₀.₅", "sort": "in place of Si", "height_over_the_boundary_A": 0.7, "neighbours": "1 Si at 2.50 Å and 3 Ge at 2.66 Å", "replaces_atom": 83, "counts_as_the_interface": true, "energy_eV": {"r2SCAN": 0.14}, "band_offset_shift_eV": {"r2SCAN": null}}, {"relaxed_in": "r2SCAN", "place": "the second atomic layer of Si₀.₅Ge₀.₅", "sort": "in place of Ge", "height_over_the_boundary_A": 2.0, "neighbours": "2 Si at 2.50 to 2.52 Å and 2 Ge at 2.68 to 2.69 Å", "replaces_atom": 85, "counts_as_the_interface": true, "energy_eV": {"r2SCAN": 0.0, "HSE06": 0.0}, "band_offset_shift_eV": {"r2SCAN": null, "HSE06": null}}, {"relaxed_in": "r2SCAN", "place": "the interior of Si₀.₅Ge₀.₅", "sort": "in place of Ge", "height_over_the_boundary_A": 13.0, "neighbours": "2 Si at 2.52 Å and 2 Ge at 2.67 Å", "replaces_atom": 117, "counts_as_the_interface": false, "energy_eV": {"r2SCAN": -0.04, "HSE06": -0.04}}], "change_in_an_electrons_potential_energy": {"about": "In r²SCAN, with the dopant on that lowest site: the median over the other atoms in slices of 4 Å, against the deep atoms of Ge.", "height_over_the_boundary_A": [-26, -22, -18, -13, -10, -6, -2, 2, 6, 10, 14, 18, 23, 26], "eV": [0.09, 0.06, 0.03, 0.0, -0.03, -0.07, -0.14, -0.06, 0.06, 0.13, 0.16, 0.16, 0.15, 0.12]}, "why_null": ["For r²SCAN's shift, HSE06's shift, the lower density's shift and a shift in sites: the doped cell has a partly filled band or bent bands, so that the shift depends on where it's read."], "structures": {"about": "Cartesian positions in Å, both relaxed in r²SCAN. The doped one has the lowest site at the interface, and began from PET-MAD's relaxed structure. Atoms count from 1.", "cell": [[8.0271, 0.0, 0.0], [0.0, 8.0271, 0.0], [0.0, 0.0, 55.6562]], "boundary_z": 28.35, "clean": ["Ge 0.008 -0.032 0.708", "Ge 4.022 3.981 0.708", "Ge 4.005 0.029 0.694", "Ge -0.008 4.042 0.694", "Ge 2.010 0.008 2.128", "Ge 6.024 4.022 2.128", "Ge 6.017 -0.009 2.113", "Ge 2.004 4.005 2.113", "Ge 1.998 2.010 3.546", "Ge 6.011 6.024 3.546", "Ge 2.015 6.017 3.530", "Ge 6.029 2.003 3.531", "Ge 4.017 2.008 4.949", "Ge 0.003 6.022 4.949", "Ge 4.010 6.019 4.964", "Ge -0.004 2.006 4.964", "Ge 0.001 -0.003 6.376", "Ge 4.015 4.010 6.376", "Ge 4.012 0.004 6.374", "Ge -0.001 4.017 6.374", "Ge 2.007 0.002 7.794", "Ge 6.021 4.015 7.794", "Ge 6.020 -0.001 7.792", "Ge 2.006 4.013 7.792", "Ge 2.006 2.008 9.213", "Ge 6.019 6.021 9.213", "Ge 2.008 6.020 9.210", "Ge 6.022 2.007 9.210", "Ge 4.015 2.008 10.629", "Ge 0.001 6.021 10.629", "Ge 4.013 6.021 10.631", "Ge 0.000 2.008 10.631", "Ge 0.000 0.001 12.048", "Ge 4.014 4.014 12.048", "Ge 4.014 0.002 12.049", "Ge 0.001 4.015 12.049", "Ge 2.007 0.002 13.467", "Ge 6.021 4.015 13.467", "Ge 6.021 0.001 13.467", "Ge 2.008 4.015 13.467", "Ge 2.007 2.008 14.886", "Ge 6.021 6.022 14.885", "Ge 2.008 6.022 14.885", "Ge 6.021 2.008 14.885", "Ge 4.014 2.008 16.304", "Ge 0.001 6.021 16.304", "Ge 4.014 6.022 16.304", "Ge 0.001 2.009 16.304", "Ge 0.000 0.002 17.721", "Ge 4.014 4.016 17.721", "Ge 4.015 0.002 17.723", "Ge 0.001 4.015 17.724", "Ge 2.006 0.002 19.140", "Ge 6.019 4.015 19.140", "Ge 6.023 0.002 19.142", "Ge 2.009 4.016 19.142", "Ge 2.008 2.008 20.558", "Ge 6.022 6.021 20.558", "Ge 2.007 6.023 20.560", "Ge 6.021 2.010 20.560", "Ge 4.013 2.005 21.979", "Ge 0.000 6.018 21.978", "Ge 4.016 6.025 21.976", "Ge 0.002 2.012 21.976", "Ge -0.003 0.003 23.388", "Ge 4.011 4.016 23.388", "Ge 4.018 0.000 23.404", "Ge 0.004 4.013 23.403", "Ge 1.999 -0.002 24.807", "Ge 6.013 4.011 24.807", "Ge 6.030 0.005 24.822", "Ge 2.016 4.018 24.821", "Ge 2.011 2.000 26.224", "Ge 6.025 6.013 26.224", "Ge 2.005 6.030 26.239", "Ge 6.018 2.016 26.239", "Ge 4.007 1.978 27.658", "Ge -0.007 5.991 27.659", "Ge 4.023 6.053 27.644", "Ge 0.010 2.039 27.644", "Ge -0.031 0.010 29.034", "Ge 3.982 4.023 29.034", "Si 4.040 -0.006 29.048", "Si 0.026 4.007 29.048", "Ge 2.024 -0.031 30.397", "Ge 6.037 3.982 30.397", "Si 6.000 0.026 30.411", "Si 1.986 4.040 30.411", "Ge 2.036 2.024 31.762", "Ge 6.049 6.037 31.763", "Si 1.978 6.001 31.776", "Si 5.992 1.987 31.776", "Si 4.031 1.984 33.140", "Si 0.017 5.998 33.140", "Ge 3.994 6.042 33.127", "Ge -0.020 2.029 33.127", "Ge -0.025 -0.020 34.498", "Ge 3.989 3.993 34.498", "Si 4.034 0.017 34.499", "Si 0.020 4.031 34.499", "Ge 2.027 -0.025 35.862", "Ge 6.040 3.989 35.862", "Si 5.998 0.020 35.864", "Si 1.985 4.033 35.864", "Ge 2.028 2.027 37.227", "Ge 6.042 6.040 37.227", "Si 1.984 5.998 37.229", "Si 5.997 1.986 37.229", "Si 4.032 1.985 38.594", "Si 0.019 5.999 38.593", "Ge 3.991 6.041 38.592", "Ge -0.023 2.028 38.591", "Ge -0.024 -0.022 39.957", "Ge 3.990 3.991 39.958", "Si 4.032 0.019 39.957", "Si 0.019 4.033 39.957", "Ge 2.026 -0.023 41.322", "Ge 6.041 3.991 41.322", "Si 5.998 0.020 41.322", "Si 1.984 4.034 41.322", "Ge 2.027 2.028 42.687", "Ge 6.040 6.042 42.687", "Si 1.984 5.999 42.687", "Si 5.998 1.985 42.686", "Si 4.032 1.986 44.051", "Si 0.019 5.999 44.052", "Ge 3.990 6.041 44.051", "Ge -0.024 2.028 44.051", "Ge -0.023 -0.023 45.417", "Ge 3.990 3.991 45.417", "Si 4.032 0.020 45.415", "Si 0.018 4.034 45.415", "Ge 2.028 -0.022 46.781", "Ge 6.041 3.992 46.782", "Si 5.997 0.020 46.780", "Si 1.983 4.034 46.780", "Ge 2.026 2.029 48.146", "Ge 6.039 6.043 48.146", "Si 1.984 5.998 48.144", "Si 5.998 1.985 48.144", "Si 4.033 1.988 49.509", "Si 0.019 6.002 49.509", "Ge 3.988 6.038 49.511", "Ge -0.025 2.025 49.510", "Ge -0.021 -0.023 50.881", "Ge 3.993 3.990 50.882", "Si 4.030 0.021 50.868", "Si 0.016 4.034 50.868", "Ge 2.034 -0.018 52.246", "Ge 6.048 3.996 52.246", "Si 5.991 0.019 52.233", "Si 1.977 4.032 52.233", "Ge 2.022 2.038 53.612", "Ge 6.037 6.051 53.611", "Si 1.986 5.993 53.598", "Si 5.999 1.980 53.598", "Si 4.039 2.013 54.960", "Si 0.026 6.026 54.961", "Ge 3.981 6.011 54.974", "Ge -0.033 1.997 54.974"], "doped": ["Ge 0.008 -0.052 0.733", "Ge 4.022 3.961 0.733", "Ge 4.005 0.009 0.719", "Ge -0.009 4.023 0.719", "Ge 2.010 -0.012 2.153", "Ge 6.023 4.001 2.153", "Ge 6.017 -0.029 2.138", "Ge 2.003 3.984 2.138", "Ge 1.997 1.990 3.570", "Ge 6.011 6.003 3.570", "Ge 2.015 5.996 3.555", "Ge 6.028 1.982 3.555", "Ge 4.016 1.987 4.972", "Ge 0.003 6.001 4.972", "Ge 4.009 5.998 4.988", "Ge -0.005 1.985 4.988", "Ge 0.000 -0.025 6.399", "Ge 4.014 3.989 6.400", "Ge 4.011 -0.017 6.397", "Ge -0.002 3.996 6.397", "Ge 2.006 -0.019 7.817", "Ge 6.020 3.994 7.818", "Ge 6.019 -0.022 7.815", "Ge 2.005 3.991 7.816", "Ge 2.004 1.986 9.236", "Ge 6.018 6.000 9.236", "Ge 2.007 5.999 9.233", "Ge 6.021 1.985 9.234", "Ge 4.013 1.985 10.651", "Ge 0.000 6.000 10.652", "Ge 4.012 6.000 10.654", "Ge -0.001 1.986 10.655", "Ge 0.000 -0.021 12.073", "Ge 4.013 3.992 12.069", "Ge 4.013 -0.020 12.072", "Ge -0.001 3.993 12.071", "Ge 2.006 -0.020 13.491", "Ge 6.019 3.994 13.488", "Ge 6.020 -0.020 13.491", "Ge 2.007 3.993 13.488", "Ge 2.007 1.988 14.908", "Ge 6.019 5.998 14.908", "Ge 2.008 5.998 14.908", "Ge 6.020 1.989 14.908", "Ge 4.013 1.989 16.328", "Ge 0.000 5.997 16.325", "Ge 4.014 6.001 16.328", "Ge 0.000 1.992 16.325", "Ge -0.001 -0.019 17.733", "Ge 4.013 3.995 17.748", "Ge 4.015 -0.019 17.746", "Ge 0.000 3.995 17.751", "Ge 2.001 -0.017 19.154", "Ge 6.018 3.996 19.170", "Ge 6.027 -0.017 19.158", "Ge 2.009 3.997 19.171", "Ge 2.007 1.982 20.580", "Ge 6.023 6.009 20.582", "Ge 2.004 6.012 20.582", "Ge 6.023 1.984 20.583", "Ge 4.013 1.974 21.996", "Ge 0.000 6.004 22.005", "Ge 4.014 6.021 21.995", "Ge 0.003 1.995 22.003", "Ge -0.001 -0.013 23.418", "Ge 4.007 3.998 23.372", "Ge 4.018 -0.017 23.448", "Ge 0.005 3.998 23.429", "Ge 1.990 -0.017 24.851", "Ge 5.997 3.998 24.804", "Ge 6.041 -0.010 24.863", "Ge 2.027 4.001 24.831", "Ge 2.013 1.999 26.257", "Ge 6.019 5.980 26.246", "Ge 2.018 5.999 26.267", "Ge 6.001 2.022 26.257", "Ge 4.005 1.979 27.691", "Ge -0.003 5.816 27.634", "Ge 4.029 6.029 27.676", "Ge -0.005 2.189 27.623", "Se -0.099 0.007 29.103", "Ge 3.988 4.013 29.077", "Si 4.054 -0.016 29.053", "Si 0.031 3.994 29.143", "Ge 2.172 -0.045 30.502", "Ge 6.028 3.974 30.458", "Si 5.871 0.024 30.503", "Si 2.007 4.030 30.467", "Ge 2.051 2.020 31.821", "Ge 6.037 6.032 31.814", "Si 1.997 5.984 31.834", "Si 5.973 1.980 31.830", "Si 4.031 1.977 33.208", "Si 0.020 5.993 33.175", "Ge 3.998 6.021 33.197", "Ge -0.022 2.012 33.161", "Ge -0.023 -0.031 34.540", "Ge 3.994 3.976 34.576", "Si 4.035 0.004 34.548", "Si 0.023 4.020 34.532", "Ge 2.027 -0.037 35.907", "Ge 6.056 3.975 35.915", "Si 6.002 0.007 35.908", "Si 1.978 4.022 35.911", "Ge 2.025 2.014 37.271", "Ge 6.049 6.029 37.272", "Si 1.980 5.986 37.272", "Si 6.005 1.970 37.275", "Si 4.034 1.971 38.631", "Si 0.021 5.986 38.641", "Ge 3.992 6.026 38.629", "Ge -0.020 2.009 38.641", "Ge -0.021 -0.038 40.006", "Ge 3.992 3.976 39.995", "Si 4.034 0.005 39.995", "Si 0.021 4.018 39.999", "Ge 2.032 -0.039 41.363", "Ge 6.041 3.975 41.361", "Si 5.998 0.004 41.362", "Si 1.987 4.017 41.361", "Ge 2.030 2.012 42.725", "Ge 6.041 6.025 42.725", "Si 1.987 5.982 42.725", "Si 5.998 1.969 42.724", "Si 4.034 1.969 44.089", "Si 0.020 5.982 44.087", "Ge 3.991 6.023 44.090", "Ge -0.022 2.011 44.086", "Ge -0.022 -0.040 45.451", "Ge 3.992 3.974 45.453", "Si 4.033 0.003 45.451", "Si 0.020 4.016 45.449", "Ge 2.029 -0.040 46.815", "Ge 6.043 3.974 46.815", "Si 5.998 0.002 46.813", "Si 1.984 4.016 46.814", "Ge 2.027 2.011 48.178", "Ge 6.041 6.025 48.178", "Si 1.985 5.981 48.176", "Si 5.999 1.967 48.177", "Si 4.034 1.970 49.540", "Si 0.020 5.983 49.540", "Ge 3.989 6.020 49.541", "Ge -0.024 2.007 49.542", "Ge -0.020 -0.042 50.911", "Ge 3.993 3.972 50.910", "Si 4.030 0.002 50.897", "Si 0.017 4.016 50.898", "Ge 2.035 -0.037 52.274", "Ge 6.049 3.976 52.274", "Si 5.991 -0.001 52.261", "Si 1.978 4.013 52.261", "Ge 2.023 2.018 53.639", "Ge 6.037 6.032 53.639", "Si 1.986 5.974 53.625", "Si 6.000 1.960 53.625", "Si 4.039 1.993 54.986", "Si 0.026 6.007 54.986", "Ge 3.981 5.991 55.000", "Ge -0.032 1.977 55.000"]}, "notes_on_the_results": {"warnings": ["A form of the main sites' sort that r²SCAN puts up to 0.1 eV lower was set aside, in which an atom beside Se bonds to one beside its copy in the next cell. Where such forms were tried in a wider cell of bulk-like Si, they didn't survive."]}, "run_times": ["r²SCAN relaxation in our DFT code, 29 runs (160 to 161 atoms): 175 to 921 s each on 16 vCPUs (AMD EPYC).", "search of the dopant's sites with the learned potential PET-MAD (160 atoms): 284 s on 16 vCPUs (Intel Xeon).", "r²SCAN single point in our DFT code, 12 runs (2 to 160 atoms): 6 to 201 s each on 16 vCPUs (AMD EPYC).", "r²SCAN single point in our DFT code, 19 runs (160 atoms): 209 to 365 s each on 32 vCPUs (AMD EPYC).", "HSE06 single point in our DFT code, 5 runs (160 atoms): 334 to 907 s each on 60 vCPUs (AMD EPYC, Intel Xeon).", "HSE06 single point in our DFT code, 5 runs (160 atoms): 147 to 215 s each on 32 vCPUs (AMD EPYC).", "r²SCAN relaxation in our DFT code, 4 runs (320 atoms): 155 to 507 s each on 32 vCPUs (AMD EPYC).", "r²SCAN single point in our DFT code, 4 runs (320 atoms): 304 to 944 s each on 60 vCPUs (AMD EPYC, Intel Xeon).", "r²SCAN band edges of a bulk crystal in our DFT code, 4 runs (2 to 8 atoms): 4 to 16 s each on 16 vCPUs (AMD EPYC).", "HSE06 band edges of a bulk crystal in our DFT code, 2 runs (2 to 8 atoms): 6 to 23 s each on 16 vCPUs (AMD EPYC)."]}